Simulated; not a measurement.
{"material": "amorphous Mg₇₀Cu₂₄Ag₆", "nominal_atomic_percent": {"Ag": 6.0, "Cu": 24.0, "Mg": 70.0}, "how_its_cells_were_made": "The learned potential PET-MAD-S 1.6 cooled 6 melts of about 100 atoms (starting temperature 1200 to 1400 K) at 14 to 16 K/ps, with its pressure corrected to DFT's, to 45% of their starting temperature, and then to 300 K in a few ps. VASP, in r²SCAN at one k-point, without spin, then relaxed each glass's atoms and volume at 0 K. So fast a quench leaves more disorder than a real glass has, and the composition may really crystallise or unmix.", "cell": "Number 4 of 6. One cell's values scatter about the glass's.", "atoms_in_the_cell": {"Ag": 6, "Cu": 24, "Mg": 70}, "structure": {"method": "A learned potential's quench, relaxed in r²SCAN by VASP.", "cubic_cell_side_angstrom": 12.334, "positions_angstrom": {"Ag": [[6.78, 4.13, 5.1], [7.08, 10.94, 1.03], [3.93, 4.02, 0.45], [6.35, 10.32, 9.36], [3.35, 10.74, 5.36], [5.36, 5.4, 9.93]], "Cu": [[1.65, 2.15, 12.13], [10.33, 8.18, 5.99], [11.04, 4.79, 5.71], [1.21, 6.89, 1.79], [0.36, 1.04, 1.66], [8.99, 6.02, 5.31], [9.73, 7.64, 3.51], [8.69, 5.23, 0.05], [10.06, 7.74, 10.58], [6.7, 10.75, 3.8], [1.15, 4.36, 5.29], [10.98, 10.55, 6.96], [1.85, 1.97, 4.82], [11.85, 11.12, 1.89], [7.95, 11.85, 7.98], [0.59, 11.04, 8.75], [5.07, 8.98, 4.23], [3.89, 1.46, 11.6], [12.1, 1.1, 8.71], [2.65, 6.22, 5.27], [0.3, 2.96, 10.29], [7.81, 1.88, 8.65], [11.52, 8.41, 1.98], [11.81, 2.48, 5.7]], "Mg": [[4.8, 0.59, 4.02], [7.55, 0.31, 10.9], [12.26, 0.3, 11.34], [1.18, 4.65, 0.25], [2.84, 2.14, 2.21], [3.51, 5.54, 7.71], [8.6, 9.16, 8.01], [5.65, 3.56, 2.66], [2.4, 12.09, 0.6], [6.75, 8.41, 2.33], [0.06, 3.26, 3.22], [9.87, 6.37, 7.99], [7.62, 7.05, 10.3], [1.63, 2.95, 7.48], [5.62, 0.97, 1.11], [5.03, 8.04, 9.15], [4.41, 10.49, 2.18], [5.98, 2.9, 11.09], [8.34, 9.83, 11.15], [3.47, 10.62, 8.28], [11.18, 9.9, 11.99], [10.73, 5.11, 10.85], [9.99, 1.0, 6.97], [9.43, 3.22, 4.11], [0.6, 0.09, 6.39], [8.85, 11.03, 5.47], [3.98, 7.35, 1.87], [8.0, 5.63, 2.85], [2.6, 4.99, 2.96], [5.44, 0.61, 8.88], [11.57, 9.83, 4.28], [4.71, 11.34, 11.29], [1.63, 11.84, 3.51], [7.84, 0.71, 3.17], [8.21, 2.87, 0.95], [0.49, 6.44, 6.87], [8.69, 3.77, 6.9], [11.21, 2.82, 0.51], [9.94, 2.03, 10.25], [7.61, 8.31, 5.11], [4.02, 8.19, 6.44], [11.6, 8.7, 8.83], [5.66, 3.4, 7.89], [3.6, 0.89, 6.66], [9.74, 0.13, 0.7], [3.23, 6.64, 11.41], [2.29, 0.7, 9.64], [10.91, 5.64, 1.71], [11.01, 0.54, 3.84], [2.13, 8.0, 8.88], [5.25, 6.29, 4.42], [1.53, 9.42, 1.32], [9.14, 7.7, 0.73], [0.9, 5.44, 9.56], [1.91, 10.03, 10.82], [5.58, 8.68, 11.96], [12.19, 6.68, 4.13], [6.98, 1.33, 6.09], [2.32, 8.49, 3.96], [9.29, 10.14, 2.51], [5.97, 10.68, 6.44], [8.09, 4.29, 9.75], [3.93, 3.6, 5.27], [1.06, 9.45, 6.53], [6.14, 5.71, 0.38], [3.14, 3.56, 10.15], [6.77, 6.22, 7.26], [10.26, 11.47, 9.36], [11.25, 3.64, 8.12], [0.17, 7.4, 11.74]]}}, "density": {"method": "The volume that VASP's r²SCAN gave after the learned potential's quench.", "known_error": "Against 31 measured amorphous metals it was 3% high on average, and its root-mean-square error in a change was 9%.", "g_per_cm3": 3.43}, "resistivity": {"method": "Calculated by the Kubo–Greenwood formula, in r²SCAN without spin, by our plane-wave PAW DFT code, at 500 eV on a shifted 3×3×3 mesh. The formula's delta function is broadened to a half-width of 0.1 eV at 1/e of its height. The conductivity is averaged over the axes. The structure is VASP's relaxed one, with no thermal motion, so the temperature enters only by the Fermi function. Spin–orbit coupling, localisation beyond the cell, and a real sample's impurities, voids and surfaces are left out.", "known_error": "It narrowly missed our bar on 93 measured amorphous metals with under 40% of Mn, Fe and Co. It was about 10% low on average, and the root-mean-square error of the logarithm was 26% (32% among films), against 53% for one constant. By a split made afterwards, the 71 that are based on transition metals give 21% against 28%, with 83% of clearly different pairs in the right order, where our bar is 85%. All ten that measure over 300 µΩ cm came out at 0.4 to 0.7 of that. Only one of the 93 held nitrogen, and none was a boride or phosphide of an early transition metal.", "cautions": ["Some of these results are doubtful; see the notes after them."], "at_300_k_microohm_cm": 57.8, "at_other_broadenings_microohm_cm": {"0.05 eV": 76.5, "0.2 eV": 68.5, "0.4 eV": 79.0}, "notes_on_the_results": {"cautions": ["In this cell, the program found no broadening at which the conductivity is level at 300 K.", "Halving or doubling the broadening changes it by over a fifth, so it isn't converged.", "Among the 16 checked alloys that were calculated at under 100 µΩ cm, one constant did nearly as well as this method (27% against 24%), and so good a conductor can need a larger cell."]}}, "density_of_states": {"method": "Our sums over the same levels, in r²SCAN without spin, by our plane-wave PAW DFT code, each broadened by exp(−x²/s²) with s = 0.15 eV, and counting both spins.", "known_error": "It wasn't checked against measurements. A measured Sommerfeld coefficient is larger than the bare one, by the electrons' coupling to vibrations and spins.", "at_the_fermi_level_per_ev_and_atom": 0.27}, "run_times": ["r²SCAN ground state and Kubo–Greenwood sums in our DFT code (100 atoms): 214 s on 16 vCPUs (AMD EPYC)."]}